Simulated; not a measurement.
{"formula": "CaZr4Ir5", "space_group": "P4/mmm", "property": "optical response and colour of a metal", "method": {"name": "r²SCAN", "program": "dft", "known_error": "In our tests on 21 metals, its reflectance near 633 nm missed the measured one by 4 percentage points in the median, but by 19 to 28 in copper, TiN and AuAl₂, and in an earlier test by 38 in VN."}, "notes": ["The spectrum is that of independent particles, without local fields or spin–orbit coupling. The free electrons' damping isn't calculated, but taken as 0.1 eV. The transitions between bands are smeared by 0.1 eV, and their lifetimes, which would smooth peaks and dips, are left out.", "A reflectance is a flat surface's at normal incidence, and the colour is that of its mirror reflection in daylight. They and ε are means over polarisations. The film is free-standing and has that mean ε, and the sunlight is AM1.5G. The sphere is far smaller than the wavelength, and a value for a range is a mean over photon energy. The dip is the lowest clear local minimum from 390 to 750 nm, and its place is only rough.", "The lowest plasmon is taken as the first energy at which ε₁ rises through zero with an ε₂ under 2, or under 5 if that zero is sharp. The strongest peak of energy loss can lie far higher. Over 8 eV ε₁ often grazes zero, so the plasmon can be many eV wide, and another zero could have counted. Its energy hasn't been tested against measurement."], "structure": {"cell": {"a": 3.266, "c": 17.312}, "sites": [["Ca", "1a", 0, 0, 0], ["Zr", "2g", 0, 0, 0.2071], ["Zr", "2g", 0, 0, 0.4037], ["Ir", "1d", 0.5, 0.5, 0.5], ["Ir", "2h", 0.5, 0.5, 0.1237], ["Ir", "2h", 0.5, 0.5, 0.3096]], "relaxed_in": "r²SCAN", "starting_structure": "a calculated one from the Alexandria database"}, "values": {"unscreened_plasma_energy_of_free_electrons_eV": 4.74, "least_unscreened_plasma_energy_over_polarisations_eV": 3.97, "polarisation_of_plasmon_and_onset": "across c", "lowest_plasmon_eV": 13.61, "interband_onset_eV": null, "reflectance_percent": {"450 nm": 39, "550 nm": 40, "633 nm": 51, "650 nm": 54}, "permittivity_at_633_nm": {"ε1": -2.6, "ε2": 12}, "dip_in_reflectance": {"wavelength_nm": 490, "reflectance_percent": 35}, "interband_ε2": {"0.5 eV": 98, "0.75 eV": 50, "1 eV": 34, "1.25 eV": 22, "1.5 eV": 17, "2 eV": 11, "3 eV": 13, "5 eV": 11}, "plasmonic_quality_−ε1/ε2_at_633_nm": 0.23, "colour_CIELAB": {"L*": 70, "a*": 9, "b*": 4, "C*": 9}, "sunlight_absorbed_by_an_opaque_piece_percent": 41, "daylight_through_a_10_nm_film_percent": 39, "width_of_hyperbolic_range_eV": 0.0, "absorption_of_a_small_sphere_in_water_um2_per_um3": {"400 to 700 nm": 16, "700 to 1350 nm": 6.0}, "mean_interband_ε2_from_800_to_2500_nm": 38}, "ground_state": {"method": "r²SCAN", "program": "dft", "energy_above_hull_meV_per_atom": 60, "magnetic_order": "none"}, "notes_on_the_results": {"notes": ["The free electrons' plasma energy is 4.74 eV (5.1 across c and 4.0 along c). The plasmon is given for light polarised across c, where the crystal conducts best. That polarisation's ε₁ first rises through zero at 2.09 eV, but with an ε₂ of 13 that is too damped to count as a plasmon. The lowest zero that is sharp, or has little loss, is the plasmon at 13.61 eV.", "Up to 8 eV, the mean ε₂ of the transitions between bands has a local peak of 18 at 4.0 eV. For light polarised across c, the ε₂ of the transitions between bands is already over 1 at 0.3 eV, the lowest energy that is looked at, so no onset is given. A clear window, in which it stays under 1 just above the plasmon, is looked for only where the plasmon lies under 5 eV.", "At 633 nm, depending on the polarisation, it reflects 50% across c and 54% along c, a contrast of 5 points by the unrounded values.", "Between 0.5 and 5 eV, a small sphere of it in water absorbs with its most prominent peak at 2.06 eV, where its cross-section for each volume is 20 μm² per μm³ and ε is −2.1 + 7.4i for the polarisation that absorbs most. By 5 eV that cross-section has risen further, to 47. The sphere's plasmon needs ε₁ near −3.5 and a small ε₂.", "From 4.13 eV to 4.52 eV, ε₁ is negative for one polarisation and positive for another, and that is the widest of several such stretches. But to count as hyperbolic it has to be larger in size than ε₂ in both, and no such range is 0.05 eV wide. Within that stretch it comes nearest at 4.24 eV, where ε is −1.8 + 17i across c and 1.7 + 17i along c."]}, "run_times": {"this_property": ["r²SCAN single point with independent-particle optics (10 atoms, 507 k-points, 179 bands, k·p interpolation between the k-points): 2.4 min on 4 vCPUs (AMD EPYC)."]}}